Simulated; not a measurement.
{"formula": "OsBr2Cl8", "space_group": "C2/m", "property": "plasma frequency and Fermi velocity", "method": {"name": "r²SCAN+rVV10", "program": "The DFT code and BoltzTraP2 26.3.1", "known_error": "In our tests on 28 metals, its plasma frequencies missed the measured ones by 13% in the median and were mostly too high, most of all in the magnets Fe and FeSn, at 1.7 and 2.6 times the measured."}, "notes": ["BoltzTraP2 interpolated the bands from 11601 irreducible k-points. The sums over the Fermi surface are at 300 K, without spin–orbit coupling, averaged over magnetic domains. The plasma frequency is Drude's, unscreened. All electrons are taken to have one mean free path λ, which isn't calculated. Correlations that make electrons heavier are left out.", "These are the figures of the magnetic order that is given, and can change much with that order.", "The remaining notes are on the crystal's structure and ground state.", "Without a U, r²SCAN+rVV10 can turn an insulating oxide or halide with moments into a metal.", "The magnetic orders were compared without spin–orbit coupling, which is strong on Os, and can change which is lowest.", "r²SCAN+rVV10 can give a metal moments that are too large, or that the real one lacks, and can choose the wrong order."], "caution": "Some of these results are doubtful; see the notes after them.", "values": {"plasma_frequency_eV": 0.61, "rms_fermi_velocity_1e5_m_per_s": 1.42, "resistivity_times_mean_free_path_1e-16_ohm_m2": 235, "lowest_plasma_frequency_eV": 0.13, "highest_plasma_frequency_eV": 0.96, "resistivity_times_mean_free_path_along_best_axis_1e-16_ohm_m2": 104, "resistivity_times_mean_free_path_along_worst_axis_1e-16_ohm_m2": null}, "structure": {"cell": {"a": 15.412, "b": 6.811, "c": 6.172, "beta": 110.09}, "sites": [["Os", "2a", 0, 0, 0], ["Br", "4i", 0.2621, 0, 0.4776], ["Cl", "4i", 0.084, 0, 0.3946], ["Cl", "4i", 0.4124, 0, 0.5693], ["Cl", "8j", 0.0954, 0.2352, 0.9429]], "relaxed_in": "r²SCAN+rVV10", "starting_structure": "a calculated one from the Alexandria database"}, "ground_state": {"method": "r²SCAN+rVV10", "program": "dft", "energy_above_hull_meV_per_atom": 30, "magnetic_order": "antiferromagnetic"}, "notes_on_the_results": {"notes": ["The plasma frequency is 0.96 eV along b, 0.41 at 23° from [101] and 0.13 at 25° from [10−1], with a root mean square of 0.61. On their own k-mesh, these sums have 0.19 states per eV and atom at the Fermi level.", "The resistivity times λ is 104 × 10⁻¹⁶ Ω m² along b, 370 at 26° from [101] and 2000 at 22° from [10−1], with a harmonic mean of 235. A product of over 999 isn't given as a value, since it is only rough, and the k-mesh's noise can make it far too low.", "A plasma frequency under 0.2 eV may be mostly the k-mesh's noise.", "The remaining notes are on the crystal's structure and ground state.", "In its magnetic order, a distortion shifts atoms by up to 0.01 Å, which is averaged out in the structure that is given.", "The ground state's Fermi level lies about 0.3 eV below a gap of about 0.6 eV, with 2 holes between them for every 22 atoms. The crystal's molecules are separate and have unpaired electrons, so the run could miss a gap that needs those to stay on their own molecules, or the molecules to distort or pair up."]}, "run_times": {"this_property": ["r²SCAN+rVV10 single point with band energies, 50 runs (22 atoms, 168 k-points, spin-polarised): from 45 s (bands at 248 k-points) to 6.7 min (bands at 430 k-points) on 16 vCPUs, summing to 94 min.", "BoltzTraP2, band interpolation and Boltzmann transport, 4 runs (22 atoms): from 2 s (12 bands, 71 irreducible k-points) to 9 s (14 bands, 1,366 irreducible k-points) on 4 vCPUs (AMD EPYC), summing to 16 s.", "BoltzTraP2, band interpolation and Boltzmann transport, 2 runs (22 atoms, 14 bands): 32 s (3,962 irreducible k-points) and 5.6 min (11,601 irreducible k-points) on 32 vCPUs (AMD EPYC).", "Together these used 28 vCPU-hours."]}}